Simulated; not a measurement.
{"formula": "LaScMgSn2", "space_group": "I-4m2", "property": "relaxed structure and formation energy", "method": {"name": "r²SCAN", "program": "dft", "known_error": "On alloys and other crystals with few anions or none in our tests, it missed measured formation enthalpies by 0.05 eV per atom and volumes by 1.5% on average. Its competing phases and elements may have used any of our builds. Put on one zero, their energies agreed within 0.13 meV per atom in nine of ten, but about one magnetic run in fifty ended in another state."}, "notes": ["A learned potential took the relaxation's first steps, and DFT finished it. No distortion of lower symmetry was looked for, except any that an order of spins or orbitals brings, so the crystal may be unstable against one.", "The values with spin–orbit coupling rest on a further run, with no atom moved. All the others leave it out.", "The hull is built from a list of measured and predicted phases of these elements, in the same method. Most of those were relaxed by a learned potential and then loosely by DFT, which in a few left the potential's cell as it was.", "In our tests the cohesive energies of 22 transition metals missed by 0.4 eV per atom on average, and a compound carries its elements' errors in proportion.", "The states at the Fermi level are averaged over about 0.1 eV.", "Our list of phases has no other structure of this formula, so none was compared.", "r²SCAN puts grey tin, the reference for Sn, about 0.1 eV per atom too far below white tin, the metal (against the real difference in Mehl et al., arXiv:2010.07168). So a metal's formation energy can be about 0.1 eV too high for each Sn atom, as our fit to measured intermetallics also finds, with a wide scatter. That changes its energy above the hull only where elemental Sn is a competing phase."], "structure": {"cell": {"a": 4.594, "c": 12.86}, "sites": [["La", "2a", 0, 0, 0], ["Sc", "2c", 0, 0.5, 0.25], ["Mg", "2d", 0, 0.5, 0.75], ["Sn", "4e", 0, 0, 0.3874]], "relaxed_in": "r²SCAN", "before_relaxation": {"source": "a calculated one from the Alexandria database", "space_group": "I-4m2", "cell": {"a": 4.582, "c": 12.958}, "sites": [["La", "2a", 0, 0, 0], ["Sc", "2c", 0, 0.5, 0.25], ["Mg", "2d", 0, 0.5, 0.75], ["Sn", "4e", 0, 0, 0.3882]]}}, "values": {"formation_energy_eV_per_atom": -0.672, "energy_above_hull_meV_per_atom": 64, "cohesive_energy_eV_per_atom": 3.91, "band_gap_eV": 0.0, "states_at_fermi_level_per_eV_per_atom": 0.37, "unenhanced_sommerfeld_coefficient_mJ_per_K2_per_mol_of_atoms": 0.86, "density_g_per_cm3": 5.45, "volume_Å3_per_atom": 27.14, "magnetic_order": "none", "formation_energy_with_spin_orbit_eV_per_atom": -0.674, "band_gap_with_spin_orbit_eV": 0.0, "states_at_fermi_level_with_spin_orbit_per_eV_per_atom": 0.37, "dimensions_of_bonding": 3, "is_polar": false, "nearest_neighbours_Å": {"Mg–Sn": 2.9, "Sc–Sn": 2.9, "Sn–Sn": 2.9, "La–Sn": 3.56}, "neighbours": {"La": "8 Sn at 3.56 Å, 4 Sc at 3.95 Å and 4 Mg at 3.95 Å", "Sc": "4 Sn at 2.90 Å, 4 Mg at 3.25 Å and 4 La at 3.95 Å", "Mg": "4 Sn at 2.90 Å, 4 Sc at 3.25 Å and 4 La at 3.95 Å", "Sn": "1 Sn at 2.90 Å, 2 Sc at 2.90 Å, 2 Mg at 2.90 Å and 4 La at 3.56 Å"}, "lowest_mixture_of_other_formulas": [{"formula": "La4Mg5Sn6", "space_group": "Cmc2_1", "share_of_atoms": 0.469, "formation_energy_eV_per_atom": -0.69, "structure_is_from": "Alexandria"}, {"formula": "La2Sc3Sn4", "space_group": "P2_1/c", "share_of_atoms": 0.225, "formation_energy_eV_per_atom": -0.874, "structure_is_from": "Alexandria"}, {"formula": "Sc5Sn3", "space_group": "P6_3/mcm", "share_of_atoms": 0.2, "formation_energy_eV_per_atom": -0.753, "structure_is_from": "the Materials Project"}, {"formula": "La4Mg7Sn6", "space_group": "C2/m", "share_of_atoms": 0.106, "formation_energy_eV_per_atom": -0.622, "structure_is_by_analogy": true}], "energy_above_that_mixture_meV_per_atom": 64}, "notes_on_the_results": {"notes": ["The formation energy is relative to double hcp La, hcp Sc (ferromagnetic in r²SCAN, unlike the real metal; the moments lower that metal by about 40 meV per Sc atom), hcp Mg and grey Sn.", "No lower state came from starting with parallel or opposed spins."]}, "run_times": {"relaxation_and_ground_state": ["The learned potential PET-MAD, first guess at the structure, which DFT may not use (5 atoms): 12 s on 4 vCPUs (AMD EPYC).", "r²SCAN single point, 10 runs: from 8 s (5 atoms, 243 k-points, light settings) to 29 s (10 atoms, 128 k-points, spin-polarised, light settings) on 4 vCPUs (AMD EPYC), summing to 2.5 min.", "r²SCAN single point (10 atoms, 144 k-points, spin-polarised, light settings): 13 s on 16 vCPUs (AMD EPYC).", "r²SCAN relaxation (5 atoms, 256 k-points, 5 steps): 17 s on 4 vCPUs (AMD EPYC).", "r²SCAN single point with band energies (5 atoms, 400 k-points, bands at 153 k-points): 17 s on 4 vCPUs (AMD EPYC).", "r²SCAN single point with density of states (5 atoms, 147 k-points, 1,176-point k-mesh for the density of states): 16 s on 4 vCPUs (AMD EPYC).", "r²SCAN+SOC single point with density of states (5 atoms, 147 k-points, 1,176-point k-mesh for the density of states): 13 s on 16 vCPUs (AMD EPYC).", "Together these used 21 vCPU-minutes."]}}